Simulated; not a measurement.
{"formula": "Ca4AuBi", "space_group": "P2_1/m", "property": "plasma frequency and Fermi velocity", "method": {"name": "r²SCAN", "program": "The DFT code and BoltzTraP2 26.3.1", "known_error": "In our tests on 28 metals, its plasma frequencies missed the measured ones by 13% in the median and were mostly too high, most of all in the magnets Fe and FeSn, at 1.7 and 2.6 times the measured."}, "notes": ["BoltzTraP2 interpolated the bands from 1210 irreducible k-points. The sums over the Fermi surface are at 300 K, without spin–orbit coupling. The plasma frequency is Drude's, unscreened. All electrons are taken to have one mean free path λ, which isn't calculated. Correlations that make electrons heavier are left out."], "caution": "The crystal's structure or ground state is in some doubt; see the notes after the results.", "structure": {"cell": {"a": 5.722, "b": 7.286, "c": 8.977, "beta": 98.07}, "sites": [["Ca", "2e", 0.1469, 0.25, 0.0644], ["Ca", "2e", 0.7946, 0.25, 0.6329], ["Ca", "4f", 0.3371, 0.5088, 0.756], ["Au", "2e", 0.6394, 0.25, 0.9562], ["Bi", "2e", 0.2405, 0.25, 0.4309]], "relaxed_in": "r²SCAN", "starting_structure": "a calculated one from the Alexandria database"}, "values": {"plasma_frequency_eV": 1.76, "rms_fermi_velocity_1e5_m_per_s": 3.27, "resistivity_times_mean_free_path_1e-16_ohm_m2": 55.2, "lowest_plasma_frequency_eV": 1.42, "highest_plasma_frequency_eV": 2.13, "resistivity_times_mean_free_path_along_best_axis_1e-16_ohm_m2": 41.0, "resistivity_times_mean_free_path_along_worst_axis_1e-16_ohm_m2": 75.9}, "ground_state": {"method": "r²SCAN", "program": "dft", "energy_above_hull_meV_per_atom": 89, "magnetic_order": "none"}, "notes_on_the_results": {"notes": ["The plasma frequency is 2.13 eV along b, 1.68 at 8° from a and 1.42 at 8° from the normal to the ab plane, with a root mean square of 1.76. On their own k-mesh, these sums have 0.34 states per eV and atom at the Fermi level.", "The resistivity times λ is 41.0 × 10⁻¹⁶ Ω m² along b, 59.6 along a and 75.9 normal to the ab plane, with a harmonic mean of 55.2.", "The remaining notes are on the crystal's structure and ground state.", "Started from a learned potential's guess instead, DFT relaxes the crystal into another form, with space group P2_1/m and 32.78 Å³ per atom, which is 15 meV per atom lower, and which the energy above the hull doesn't count."]}, "run_times": {"this_property": ["r²SCAN single point with band energies, 7 runs (12 atoms, 126 k-points): from 14 s (bands at 66 k-points) to 43 s (bands at 1,210 k-points) on 16 vCPUs (AMD EPYC), summing to 3.0 min.", "BoltzTraP2, band interpolation and Boltzmann transport, 4 runs (12 atoms, 6 bands): from 3 s (66 irreducible k-points) to 9 s (1,210 irreducible k-points) on 4 vCPUs (AMD EPYC), summing to 20 s.", "Together these used 50 vCPU-minutes."]}}